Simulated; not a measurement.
{"formula": "Tl2MgHgCl6", "space_group": "P2_1/c", "property": "Bader charges", "method": {"name": "r²SCAN+rVV10, with Bader's analysis of the density", "program": "our DFT code", "known_error": "In our tests on over 100 crystals, our DFT code's and VASP's mean charges of an element differed by 0.01 e in the median, and by about 0.3 e at most, in perchlorates, where our DFT code's match a calculation with all the electrons."}, "notes": ["A Bader charge is not an oxidation state: in a salt it's usually smaller, and in an alloy it also counts how the atoms share the space.", "Our own script averages the atoms' charges, and gives any maximum of the density on a bond between two like atoms of a non-metal or metalloid to those atoms.", "The values leave out spin–orbit coupling.", "The remaining notes are on the crystal's structure and ground state.", "Without spin–orbit coupling, the gap in r²SCAN+rVV10 of a halide of Tl or Pb is typically about 10% too narrow."], "structure": {"cell": {"a": 6.996, "b": 7.165, "c": 12.383, "beta": 124.08}, "sites": [["Tl", "4e", 0.2631, 0.0559, 0.7499], ["Mg", "2a", 0, 0, 0], ["Hg", "2d", 0.5, 0, 0.5], ["Cl", "4e", 0.1786, -0.0004, 0.2401], ["Cl", "4e", 0.2209, 0.7077, 0.0283], ["Cl", "4e", 0.3226, 0.1934, 0.0305]], "relaxed_in": "r²SCAN+rVV10", "starting_structure": "a calculated one from the Alexandria database"}, "values": {"mean_charges_e": {"Tl": 0.78, "Mg": 1.74, "Hg": 0.99, "Cl": -0.71}, "mean_basin_volumes_Å3": {"Tl": 30.2, "Mg": 5.5, "Hg": 19.0, "Cl": 28.7}}, "ground_state": {"method": "r²SCAN+rVV10", "program": "our DFT code", "energy_above_hull_meV_per_atom": 35, "magnetic_order": "none"}, "run_times": {"this_property": ["Our DFT code, r²SCAN+rVV10 single point with Bader charges (20 atoms, 72 k-points): 16 s on 16 vCPUs (Intel Xeon)."]}}